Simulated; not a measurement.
{"formula": "MnCrS4", "space_group": "P2/m", "property": "band gap", "method": {"name": "HSE06, without phonons or spin–orbit coupling", "program": "dft", "known_error": "In our tests HSE06 left no gap in two magnets that are measured to have one of about 1 eV or more."}, "notes": ["The calculation keeps the crystal's symmetry, so it could miss a gap that needs orbitals or charges to order, or atoms to pair.", "The remaining notes are on the crystal's structure and ground state.", "Without a U, r²SCAN+rVV10 can turn an insulating sulfide or selenide with moments into a metal, as r²SCAN did GaV₄S₈ in our tests, though most such metals had no gap in HSE06 either.", "r²SCAN+rVV10 can give a metal moments that are too large, or that the real one lacks, and can choose the wrong order."], "structure": {"cell": {"a": 5.788, "b": 3.341, "c": 5.942, "beta": 108.53}, "sites": [["Mn", "1a", 0, 0, 0], ["Cr", "1e", 0.5, 0.5, 0], ["S", "2m", 0.2527, 0, 0.7619], ["S", "2n", 0.2402, 0.5, 0.2363]], "relaxed_in": "r²SCAN+rVV10", "starting_structure": "a calculated one from the Alexandria database"}, "values": {"band_gap_eV": 0.0}, "ground_state": {"method": "r²SCAN+rVV10", "program": "dft", "energy_above_hull_meV_per_atom": 71, "band_gap_eV": 0.0, "magnetic_order": "ferromagnetic"}, "notes_on_the_results": {"notes": ["It isn't counted as a half-metal in HSE06: the minority spin has a gap of 1.66 eV, but the Fermi level lies at or beyond its lower edge."]}, "run_times": {"this_property": ["HSE06 single point with band energies, 2 runs (6 atoms, 128 k-points, bands at 3 k-points, spin-polarised): 30 to 48 s each on 16 vCPUs (AMD EPYC).", "PBEsol+U single point, 6 runs (6 atoms, 45 k-points, spin-polarised): 5 to 6 s each on 4 vCPUs (AMD EPYC), summing to 32 s.", "PBEsol+U search for the lowest filling of the orbitals (6 atoms, 45 k-points, spin-polarised, light settings): 31 s on 4 vCPUs (AMD EPYC).", "Together these used 25 vCPU-minutes."]}}